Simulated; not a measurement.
{"formula": "Mn3OF5", "space_group": "Cmmm", "property": "orbital make-up of the electronic states", "method": {"name": "r²SCAN+U (U = 1.7 eV on Mn), with Löwdin's projections of the states", "program": "our DFT code", "known_error": "In our tests on eleven compounds of Cr to Ni, VASP's U, which acts on other orbitals than our DFT code's, gave the d states 1 to 9 points more of the valence edge, in one made the lowest empty state another band's, and moved the d states' centre up by up to 0.4 eV and the anion's p down by up to 0.6 in the five where those were compared, while another choice of orbitals often changes a share by 10 to 60% of itself."}, "notes": ["Our DFT code projects the states on free atoms' orbitals, made orthogonal by Löwdin's method, and our own script averages over energy, so counts and shares are approximate.", "A shell's centre is the mean energy of the middle 80% of its filled states, over all its element's atoms, and its marks are the means around their 10% and 90% points. Its count includes its share of the bonds, so a formally empty shell has one too.", "What a shell has below the lowest energy that is counted, as in the 2s bands of N, O and F, is left out, so its count can be short.", "Energies are from the Fermi level, and states are counted down to −12 eV. A shell may have gaps between its marks, so its centre is a mean and needn't be a level. Weight in a distant band can pull a mark far out, and the centre too.", "The U lowers the filled states of the shell that it acts on and raises the empty ones, so these figures depend on its size.", "Densities of states are of both spins, and are converged to about 5%, except beside narrow peaks and in dips. Those at the Fermi level are averaged over about 0.1 eV, so beside a steep edge they take in its tail.", "The rest of the states lies in shells that aren't named, such as most elements' outer s, or in no orbital, as between the atoms. Most metals' empty p shells aren't projected on, so their neighbours' counts and shares take in part of that weight.", "The remaining notes are on the crystal's structure and ground state.", "r²SCAN+U can choose the wrong magnetic order, or give one to a crystal that really has none."], "caution": "The crystal's structure or ground state is in some doubt; see the notes after the results.", "values": {"filled_shells": {"Mn 3d": {"electrons_per_atom": 5.0, "centre_eV": -3.13, "lower_mark_eV": -6.3, "upper_mark_eV": -1.0}, "O 2p": {"electrons_per_atom": 5.1, "centre_eV": -3.69, "lower_mark_eV": -6.3, "upper_mark_eV": -1.3}, "F 2p": {"electrons_per_atom": 5.7, "centre_eV": -5.44, "lower_mark_eV": -6.9, "upper_mark_eV": -3.5}}, "states_at_the_fermi_level_per_eV_per_atom": 0.056, "mean_states_per_eV_per_atom_in_ranges_from_the_fermi_level": {"−1.5 to 0 eV": 0.36, "−0.3 to 0 eV": 0.088, "0 to 0.3 eV": 0.05, "0 to 1.5 eV": 0.074}, "shares_at_the_fermi_level_percent": {"Mn 3d": 55, "O 2p": 29, "F 2p": 11, "the rest": 5}, "states_at_the_fermi_level_per_eV_per_atom_of_its_element": {"Mn 3d": 0.092, "O 2p": 0.15, "F 2p": 0.011}}, "structure": {"cell": {"a": 6.956, "b": 20.039, "c": 3.196}, "sites": [["Mn", "2a", 0, 0, 0], ["Mn", "2c", 0.5, 0, 0.5], ["Mn", "4i", 0, 0.3263, 0], ["Mn", "4j", 0, 0.1513, 0.5], ["O", "4i", 0, 0.0933, 0], ["F", "4h", 0.1909, 0, 0.5], ["F", "4i", 0, 0.2205, 0], ["F", "4i", 0, 0.4326, 0], ["F", "8q", 0.1971, 0.3299, 0.5]], "relaxed_in": "r²SCAN+U (U = 1.7 eV on Mn)", "starting_structure": "a calculated one from the Alexandria database"}, "ground_state": {"method": "r²SCAN+U", "program": "our DFT code", "energy_above_hull_meV_per_atom": 27, "magnetic_order": "antiferromagnetic", "kind_of_order_is_decided_in_this_method": false}, "notes_on_the_results": {"notes": ["Within 1.5 eV of the Fermi level the density of states, per eV and atom and averaged over about 0.1 eV, is highest (0.91) at −1.10 eV. It stays above half of that from −1.43 to −0.88 eV. Within 1.5 eV of the Fermi level it is lowest (0.000) at the upper end of that range.", "The remaining notes are on the crystal's structure and ground state.", "Another structure of this formula, one from the Materials Project in space group C2/m, lies 5 meV per atom below the crystal.", "The magnetic order is undecided, since the lowest states are too close to rank with confidence.", "The electrons with a U may settle in several states, and this is the lowest that a search found in this cell.", "The crystal comes out as a metal with its U, which suits insulators: a U favours moments, and an order of charges or orbitals that would open a gap can be missed."]}, "run_times": {"this_property": ["Our DFT code, r²SCAN+U single point with density of states (36 atoms, 165 k-points, 840-point k-mesh for the density of states, spin-polarised): 2.3 min on 16 vCPUs (AMD EPYC)."]}}